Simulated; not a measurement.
{"formula": "Y6ZnIn5", "space_group": "Cmmm", "property": "electric field gradients and quadrupole couplings", "method": {"name": "r²SCAN", "program": "dft", "known_error": "In our tests on 74 crystals, 83 quadrupole couplings of various elements lay typically 10% from the measured ones, and within 25% four times in five, though small ones can be far off."}, "notes": ["The gradients are for atoms at rest. Vzz is the tensor's principal value of largest size. A coupling is the size of eQVzz/h, for the isotope's tabulated quadrupole moment Q (Stone, IAEA, INDC(NDS)-0833, 2021). A site's number counts its element's sites in the structure's order.", "Spin–orbit coupling is left out, which can move the gradients at and beside In. In our tests it moved some heavy elements' by next to nothing, and Bi's in Bi₂Se₃ by over half."], "caution": "Some of these results are doubtful; see the notes after them.", "structure": {"cell": {"a": 5.265, "b": 15.799, "c": 7.448}, "sites": [["Y", "4k", 0, 0, 0.2436], ["Y", "8n", 0, 0.3365, 0.246], ["Zn", "2b", 0.5, 0, 0], ["In", "2c", 0.5, 0, 0.5], ["In", "4i", 0, 0.1659, 0], ["In", "4j", 0, 0.1682, 0.5]], "relaxed_in": "r²SCAN", "starting_structure": "a guess, made by putting other elements into a known structure and scaling its cell"}, "values": {"sites": {"Y1": {"Vzz_1e21_V_per_m2": 0.56, "asymmetry": 0.31}, "Y2": {"Vzz_1e21_V_per_m2": -0.28, "asymmetry": 0.67}, "Zn": {"Vzz_1e21_V_per_m2": 0.2, "asymmetry": 0.92, "isotope": "67Zn", "quadrupole_coupling_size_MHz": 0.596, "highest_NQR_line_MHz": 0.16}, "In1": {"Vzz_1e21_V_per_m2": -3.39, "asymmetry": 0.55, "Vzz_axis": "along c", "isotope": "115In", "quadrupole_coupling_size_MHz": 63.3, "highest_NQR_line_MHz": 10.3}, "In2": {"Vzz_1e21_V_per_m2": 2.42, "asymmetry": 0.27, "Vzz_axis": "along c", "isotope": "115In", "quadrupole_coupling_size_MHz": 45.2, "highest_NQR_line_MHz": 7.49}, "In3": {"Vzz_1e21_V_per_m2": 0.74, "asymmetry": 0.65, "Vzz_axis": "along b", "isotope": "115In", "quadrupole_coupling_size_MHz": 13.8, "highest_NQR_line_MHz": 2.23}}}, "ground_state": {"method": "r²SCAN", "program": "dft", "energy_above_hull_meV_per_atom": 28, "magnetic_order": "none"}, "notes_on_the_results": {"notes": ["At In3, a coarser mesh of k-points changes the gradient by 5%.", "By Löwdin's projections, In1's p orbital along the axis of Vzz holds 0.94 electrons, and the two across it 0.79 each on average; In2's p orbital along the axis of Vzz holds 0.78 electrons, and the two across it 0.86 each on average; In3's p orbital along the axis of Vzz holds 0.78 electrons, and the two across it 0.79 each on average. These counts move charge from anions to cations, so they compare only between sites with like neighbours, and to about 0.03 electron. In our tests an imbalance of under 0.2 electron followed the gradient poorly.", "At Y1, Y2 and Zn, a coarser mesh of k-points may change the gradient by up to a quarter, or by 0.04 × 10²¹ V/m² where it is small.", "Where the asymmetry is near 1, Vzz's sign and axis say little."]}, "run_times": {"this_property": ["r²SCAN single point with electric field gradients, 2 runs (12 atoms): 19 s (320 k-points) and 31 s (576 k-points) on 16 vCPUs (Intel Xeon).", "r²SCAN single point (12 atoms, 320 k-points): 23 s on 16 vCPUs (Intel Xeon).", "Together these used 19 vCPU-minutes."]}}